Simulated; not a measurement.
{"formula": "ScCrMnC2", "space_group": "C2/m", "property": "magnetic ground state among collinear orders", "method": {"name": "r²SCAN", "program": "dft", "known_error": "On metals of V to Ni other than oxides and halides in our tests, it told rightly whether a magnet has a net moment or is an antiferromagnet in 82 of 96, made strong magnets' net moments 14% too large on average, and gave moments to 13 of 22 that have no magnetic order. Its competing phases and elements may have used any of our builds. Put on one zero, their energies agreed within 0.13 meV per atom in nine of ten, but about one magnetic run in fifty ended in another state."}, "notes": ["The moments are spins alone, and a site's is that within a sphere whose radius is about 0.4 of its atom's shortest bond.", "A label such as C1 counts that element's sites, in the structure's order.", "r²SCAN puts the magnetic metals Cr, Fe and Co too low in energy beside many of their compounds, so one that has been made can seem unstable, most of all where that element is among its competing phases.", "Plain r²SCAN's moments in the antiferromagnetic metals that we tested were about right where the measured ones are large, but 1 to 2 μB too high where those are about 2 μB or less. Plain r²SCAN also gives moments, small or large, to many metals that have no magnetic order."], "caution": "Some of these results are doubtful; see the notes after them.", "structure": {"cell": {"a": 11.411, "b": 3.203, "c": 7.81, "beta": 127.57}, "sites": [["Sc", "4i", 0.1934, 0, 0.1179], ["Cr", "4i", 0.3614, 0, 0.5977], ["Mn", "4i", 0.0549, 0, 0.682], ["C", "4i", 0.177, 0, 0.5829], ["C", "4i", 0.4153, 0, 0.1599]], "relaxed_in": "r²SCAN", "starting_structure": "a calculated one from the Alexandria database"}, "values": {"magnetic_order": "antiferromagnetic", "kind_of_order_is_decided_in_this_method": true, "net_moment_μB_per_formula_unit": 0.0, "site_moments_μB": {"Sc": [0.07, -0.07], "Cr": [1.4, -1.4], "Mn": [1.33, -1.33], "C1": [0.14, -0.14], "C2": [0.11, -0.11]}, "list_of_orders": [{"order": "the ground state's order (spins opposed in none of the Mn–Mn pairs at 2.29 Å, none of the Cr–Mn pairs at 2.47 Å, none of the Cr–Cr pairs at 2.57 Å and all of the Mn–Mn pairs at 4.49 Å)", "energy_meV_per_magnetic_atom": -14.9}, {"order": "parallel spins", "energy_meV_per_magnetic_atom": 0}, {"order": "spins opposed in none of the Mn–Mn pairs at 2.29 Å, none of the Cr–Mn pairs at 2.47 Å, all of the Cr–Cr pairs at 2.57 Å and all of the Mn–Mn pairs at 4.49 Å", "energy_meV_per_magnetic_atom": 19.6}, {"order": "spins opposed in all of the Mn–Mn pairs at 2.29 Å, all of the Cr–Mn pairs at 2.47 Å, all of the Cr–Cr pairs at 2.57 Å and all of the Mn–Mn pairs at 4.49 Å (1.9 μB on Mn)", "energy_meV_per_magnetic_atom": 61}]}, "ground_state": {"method": "r²SCAN", "program": "dft", "energy_above_hull_meV_per_atom": 104}, "notes_on_the_results": {"notes": ["By their coarse meshes of k-points, the list's energies can be several meV off.", "Spins are parallel out to 4.27 Å, and opposed in all of the Mn–Mn pairs at 4.48 Å and in none of the Cr–Mn pairs at 4.99 Å. The spins form (001) layers 1.7 to 4.5 Å apart, two up and two down.", "This is the lowest state found from 31 collinear starts. The list's distances and energies, per Cr or Mn atom, are from rougher runs with fewer k-points, on the structure relaxed from parallel spins. With the two compared states relaxed and with the full k-points, this state lies 15.2 meV per Cr or Mn atom below parallel spins. The list leaves out further states, from +33 up."]}}